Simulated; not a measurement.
{"film": "amorphous Y₂O₃", "gas": "He", "method": "Plane-wave PAW DFT in VASP 6.6.1, at Γ, in fixed periodic cells with one neutral molecule or atom of the gas. The learned potential PET-MAD-S 1.6, with D3, proposed the sites and paths, and chose the optimiser's steps. Any structure here was then relaxed on r²SCAN+rVV10's own forces, with a cutoff of 400 eV and VASP's standard PAW datasets for most non-metals. Those settings also gave the vibrations, and leave multiple bonds such as N₂'s about 1% too long. Energies are single points at those structures, with more accurate datasets and a cutoff of 600 eV, in r²SCAN+rVV10, rev-vdW-DF2, PBE0-D3(BJ) and r²SCAN. The last lacks long-range dispersion, and any of them may prefer another site or path than the first's. Spin is assumed to be absent. Energies have no zero-point or thermal term, unless they say so.", "cells": "The film is modelled by 6 periodic cells, with no surface, which were chosen from 12 for a low energy and a wide gap. First the learned potential PET-MAD-S 1.6 quenched them from the melt at a median of about 600 K/ps, with springs to keep hot anions from pairing. r²SCAN, in an earlier build of our DFT code, then aged each by keeping whichever of over 100 local disturbances lowered it, and r²SCAN+rVV10 relaxed it to zero stress. This case tried 5 of them, with their atoms relaxed again in VASP.", "check_against_measurements": "This case has no verdict of its own. r²SCAN+rVV10's medians, with zero-point energy, were compared with measurements by marks that were set beforehand. Plain, melt-quenched amorphous SiO₂ passes, against silica glass. For He, Ne, H₂, O₂, Ar and N₂ the barriers to diffusion are off by 0.11 eV (14%) on average, and the permeabilities, at 200 to 1,000 °C, by a factor of 5. With Kr too, the permeabilities' activation energies are off by 0.16 eV (19%). Ar's barriers are too high, and O₂'s and N₂'s too low. SiO₂ of ordinary density that was built by bond switching is too open: its permeabilities are about 30 times too high, and their activation energies just miss their mark of 25%. A looser set of four barriers to diffusion, whose real films may differ from these cells, is off by 44%, and misses its mark of 35%. He's in amorphous ZrSiO₄ is within 1%, and water's is too low by under 10% in SiO₂ and by about a quarter in porous SiCOH, but H₂'s in hydrogenated carbon is six times too high. Against membranes that probably have pores or defects, with no mark, the activation energies of He and H₂ in SiC:H are six to eight times too high, and in the most methylated SiCOH, He's is about 20% too high and CO₂'s a third of the measured one. So a deposited film may pass a gas far more easily than these cells do.", "known_errors": "These are of the barrier to permeation in r²SCAN+rVV10, with percentages of the values' mean size. A case's cells scatter by 0.42 eV (37%) on average, as a standard deviation, so a median of five is itself rough. In cells of 22 films, nearly all of light elements, eight k-points or single points in a second code (our DFT code) each moved it by under 0.01 eV (under 1%) on average. Relaxing at the final settings moved it by 0.02 eV (1%), mostly through one cell that fell by a fifth. In the learned potential, eight copies of the cell with one molecule lowered it by 0.04 eV (3%) on average, and by up to 0.12 eV, in the 20 that converged. A harder search from another seed gave the same value, to 0.03 eV, in 24 of 28 cells, a lower one in two, a higher one in one, and no path in one. ", "film_alone": {"atoms_in_a_cell": {"O": 63, "Y": 42}, "density_g_per_cm3": 5.09, "median_gap_at_Γ_eV": {"r²SCAN+rVV10": 4.14, "rev-vdW-DF2": 3.66, "PBE0-D3(BJ)": 5.94, "r²SCAN": 4.21}}, "definitions": "A cell's path is the lowest that was found on which the gas can go on without end, in any one direction, through the periodic film. A window is a narrow place between two voids, and a top is a maximum of the energy along a path. The barrier to permeation is the highest top's energy minus the free gas's, and is negative where the whole path lies below that. The barrier to diffusion is that top's energy minus the cell's lowest site's, for a gas that has come to equilibrium among the sites. The gas has to stay whole, with no new covalent bond, though it may bind to a metal's ion, and H₂O, NH₃, HF and H₂ to any cation. Nothing here includes pinholes, cracks, grain boundaries, pores wider than a cell or transport after a reaction, any of which can carry far more in a real film. The potential searched the windows, dropping any hop in which the gas reacts, and it alone shows that a path joins up. DFT converged those of its tops that could be the highest, and their rivals, and then relaxed to both sides of the highest. A ring is a loop of the film's bonds at that top. The gas is followed in straight lines from the top to the minima on both sides, and may cross the smallest ring well before or after the top, which counts only if that ring is still whole. A larger ring is also named if one was found around the gas at the top. A top's lowest vibration is taken for the one along the path, and is left out. The gas's vibrations are harmonic, with the film held. One whose force constant is negative or under 0.05 eV/Å² is listed as soft, and is raised to that wherever it's used. The film's strain energy is that of its atoms as they stand, with the gas taken away, minus the relaxed film's. Two of the film's atoms count as bonded up to 0.33 Å beyond their covalent radii's sum, but not a metal to a metal, Si or Ge, nor two cations that only share an edge. A bond is listed as broken or made only if their distance also changes by more than 0.5 Å.", "cells_with_a_value": 5, "doubts": ["Some of these results are doubtful; see the notes after them."], "median_barrier_to_permeation_eV": {"r²SCAN+rVV10": 1.4, "rev-vdW-DF2": 1.48, "PBE0-D3(BJ)": 1.37, "r²SCAN": 1.46}, "methods_with_dispersion_agree_on_that": {"on_the_sign": true, "spread_eV": 0.11, "as_a_percent_of_r²SCAN+rVV10's": 8}, "median_barrier_to_diffusion_eV": {"r²SCAN+rVV10": 1.13, "rev-vdW-DF2": 1.16, "PBE0-D3(BJ)": 1.15, "r²SCAN": 1.13}, "r²SCAN+rVV10's_medians_with_the_gas's_zero-point_energy_eV": {"permeation": 1.49, "diffusion": 1.16}, "rough_permeability": {"about": "By transition-state theory at each cell's highest top alone: (kT/h) × (q_top/q_gas) × exp(−E/kT) × L²/(3V) ÷ RT. E is the barrier to permeation with no zero-point energy, L the path's repeat and V the cell's volume. q_top is the partition function of the gas's vibrations there, less the lowest, and q_gas the free ideal gas's in a unit volume, both from the bottoms of their wells. Every method takes r²SCAN+rVV10's vibrations. For a dilute gas, the flux through a film is this times the difference in pressure, divided by the thickness. It leaves out other paths and tops, tunnelling, the film's own motion and any change in the film on heating. It's therefore uncertain by a power of ten at best, and by many where the barrier is high, the film is cold or the cells differ.", "median_log10_of_mol_per_m_s_Pa": {"25 °C": {"r²SCAN+rVV10": -38.2, "rev-vdW-DF2": -39.4, "PBE0-D3(BJ)": -37.7, "r²SCAN": -39.1}, "200 °C": {"r²SCAN+rVV10": -29.1, "rev-vdW-DF2": -29.9, "PBE0-D3(BJ)": -28.8, "r²SCAN": -29.7}, "400 °C": {"r²SCAN+rVV10": -24.5, "rev-vdW-DF2": -25.0, "PBE0-D3(BJ)": -24.3, "r²SCAN": -24.9}}, "r²SCAN+rVV10's_in_each_cell": {"25 °C": [-37.5, -41.9, -38.2, -25.0, -38.6], "200 °C": [-28.6, -31.4, -29.1, -20.6, -29.4], "400 °C": [-24.0, -26.1, -24.5, -18.4, -24.7]}}, "by_cell": {"cell 1": {"search": "The potential tried 74 windows and relaxed 66 hops among 44 sites, in 24,463 force calls. The path repeats after 16.4 Å. DFT was run at 4 of its 13 tops, and at 7 of rival paths.", "highest_top": {"energy_above_the_free_gas_eV": {"r²SCAN+rVV10": 1.39, "rev-vdW-DF2": 1.45, "PBE0-D3(BJ)": 1.3, "r²SCAN": 1.43}, "r²SCAN+rVV10": {"it_is": "a converged saddle", "zero-point_energy_above_the_free_gas's_eV": 0.08, "gas's_wavenumbers_per_cm": [570, 790], "nearest_contacts_Å": "He···O 2.08, He···Y 2.13, He···O 2.16, He···Y 2.19, He···O 2.35, He···Y 2.46", "gas's_Bader_charge": -0.05, "from_its_centre_to_the_untouched_film's_nearest_atom_Å": 1.92, "film's_largest_move_Å": "O 0.69", "film's_strain_energy_eV": 0.31, "film's_bonds_changed": {"broken": {"Y–O": 1}, "made": {"Y–O": 1}}, "film's_atoms_within_4_Å_of_that_centre": "O -1.05 -0.01 -1.79; Y 0.93 0.10 1.92; O 1.77 -1.17 0.42; Y -1.67 1.41 -0.15; O -0.06 1.98 1.26; Y 0.70 -1.86 -1.45; O -1.00 -1.11 2.02; O 2.01 1.81 -0.98; O -1.31 -2.70 -0.88; O -3.43 0.03 -0.13; O 2.55 -0.83 -2.27; Y 3.52 0.27 -0.39; Y -2.26 -2.64 1.14; Y -2.91 -1.34 -1.85; O 2.75 1.47 2.00; Y 1.88 3.22 0.68; O -1.76 2.88 -1.82; Y 1.92 1.16 -3.15"}}, "barrier_to_diffusion_eV": {"r²SCAN+rVV10": 0.99, "rev-vdW-DF2": 1.01, "PBE0-D3(BJ)": 0.89, "r²SCAN": 0.98}, "the_step_across_that_top_in_r²SCAN+rVV10": {"gas's_move_Å": 3.0, "film's_largest_move_Å": 1.0, "smallest_ring_found_that_the_gas_passes_through": "Y₃O₃", "top_above_the_minima_on_its_two_sides,_at_the_relaxations'_settings_eV": [0.72, 0.14]}}, "cell 2": {"search": "The potential tried 74 windows and relaxed 60 hops among 53 sites, in 23,706 force calls. The path repeats after 11.6 Å. DFT was run at 1 of its 5 tops, and at 7 of rival paths.", "highest_top": {"energy_above_the_free_gas_eV": {"r²SCAN+rVV10": 1.62, "rev-vdW-DF2": 1.68, "PBE0-D3(BJ)": 1.57, "r²SCAN": 1.68}, "r²SCAN+rVV10": {"it_is": "a converged saddle", "zero-point_energy_above_the_free_gas's_eV": 0.09, "gas's_wavenumbers_per_cm": [660, 730], "nearest_contacts_Å": "He···O 2.06, He···O 2.08, He···O 2.09, He···Y 2.23, He···Y 2.35, He···Y 2.63", "gas's_Bader_charge": -0.05, "from_its_centre_to_the_untouched_film's_nearest_atom_Å": 1.77, "film's_largest_move_Å": "Y 1.12", "film's_strain_energy_eV": 0.35, "film's_bonds_changed": {"broken": {"Y–O": 4}, "made": {"Y–O": 2}}, "film's_atoms_within_4_Å_of_that_centre": "O 1.95 -0.44 -0.52; O -1.29 -0.38 1.59; O -0.87 1.29 -1.39; Y 0.86 -1.83 0.93; Y -2.30 -0.08 -0.49; Y 1.11 0.69 -2.28; O 1.64 -0.08 2.19; Y 2.81 1.10 0.81; Y -0.01 1.30 2.85; O -0.84 -3.18 0.37; O -0.03 -1.09 -3.16; O 2.30 2.38 -1.13; O 1.69 2.82 1.86; O -3.57 1.34 0.63; O -3.08 -1.83 -1.75"}}, "barrier_to_diffusion_eV": {"r²SCAN+rVV10": 1.38, "rev-vdW-DF2": 1.39, "PBE0-D3(BJ)": 1.37, "r²SCAN": 1.38}, "the_step_across_that_top_in_r²SCAN+rVV10": {"gas's_move_Å": 4.5, "film's_largest_move_Å": 0.2, "smallest_ring_found_that_the_gas_passes_through": "Y₃O₃", "top_above_the_minima_on_its_two_sides,_at_the_relaxations'_settings_eV": [1.38, 1.15]}}, "cell 3": {"search": "The potential tried 74 windows and relaxed 62 hops among 44 sites, in 23,443 force calls. The path repeats after 11.5 Å. DFT was run at 2 of its 7 tops, and at 10 of rival paths.", "highest_top": {"energy_above_the_free_gas_eV": {"r²SCAN+rVV10": 1.4, "rev-vdW-DF2": 1.48, "PBE0-D3(BJ)": 1.37, "r²SCAN": 1.46}, "r²SCAN+rVV10": {"it_is": "a converged saddle", "zero-point_energy_above_the_free_gas's_eV": 0.09, "gas's_wavenumbers_per_cm": [610, 770], "nearest_contacts_Å": "He···O 2.12, He···Y 2.12, He···Y 2.14, He···O 2.17, He···O 2.29, He···O 2.47", "gas's_Bader_charge": -0.05, "from_its_centre_to_the_untouched_film's_nearest_atom_Å": 1.93, "film's_largest_move_Å": "O 0.21", "film's_strain_energy_eV": 0.2, "film's_bonds_changed": "none", "film's_atoms_within_4_Å_of_that_centre": "O 1.20 -1.17 -1.29; Y 0.73 -1.83 0.79; Y -1.53 1.22 0.88; O -0.04 2.01 -0.81; O -0.41 -0.47 2.20; O -2.14 0.46 -1.15; Y -0.16 0.55 -2.43; Y 1.85 2.18 0.31; O -0.92 -2.73 -0.49; O 0.09 2.48 1.91; Y -2.56 -1.63 -1.45; O 2.55 0.88 2.01; O 2.99 1.26 -1.24; O -0.95 -1.40 -3.31; Y 0.73 1.15 3.49; O 2.68 -2.33 1.61; Y 3.09 -0.78 -2.32; Y 0.40 -3.14 -2.38; O -3.47 0.80 1.73"}}, "barrier_to_diffusion_eV": {"r²SCAN+rVV10": 1.13, "rev-vdW-DF2": 1.16, "PBE0-D3(BJ)": 1.15, "r²SCAN": 1.13}, "the_step_across_that_top_in_r²SCAN+rVV10": {"gas's_move_Å": 6.6, "film's_largest_move_Å": 0.2, "smallest_ring_found_that_the_gas_passes_through": "Y₃O₃", "top_above_the_minima_on_its_two_sides,_at_the_relaxations'_settings_eV": [0.94, 1.14]}}, "cell 4": {"search": "The potential tried 71 windows and relaxed 13 hops among 25 sites, in 7,369 force calls. The path repeats after 11.6 Å. DFT was run at 1 of its 3 tops, and at 0 of rival paths.", "highest_top": {"energy_above_the_free_gas_eV": {"r²SCAN+rVV10": 0.66, "rev-vdW-DF2": 0.71, "PBE0-D3(BJ)": 0.58, "r²SCAN": 0.71}, "r²SCAN+rVV10": {"it_is": "a converged saddle", "zero-point_energy_above_the_free_gas's_eV": 0.05, "gas's_wavenumbers_per_cm": [240, 590], "nearest_contacts_Å": "He···O 2.20, He···O 2.27, He···Y 2.39, He···Y 2.56, He···O 2.64, He···O 2.75", "gas's_Bader_charge": -0.04, "from_its_centre_to_the_untouched_film's_nearest_atom_Å": 2.01, "film's_largest_move_Å": "O 0.23", "film's_strain_energy_eV": 0.13, "film's_bonds_changed": "none", "film's_atoms_within_4_Å_of_that_centre": "O 0.17 -2.06 0.74; O -0.44 2.15 -0.57; Y 1.51 1.42 -1.20; Y 1.58 -0.42 1.97; O -1.11 -0.97 -2.19; O 2.64 0.66 0.39; Y -2.43 0.80 -1.37; O 0.30 1.37 2.58; Y -1.74 -2.41 -0.49; Y -1.10 2.60 1.54; O -3.16 -0.84 0.19; O 1.97 0.12 -2.80; O -2.98 2.07 0.35; Y 0.85 -1.62 -3.32; O 0.19 -1.24 3.61; Y 1.93 -3.44 0.47; Y -0.73 -2.93 2.61"}}, "barrier_to_diffusion_eV": {"r²SCAN+rVV10": 0.52, "rev-vdW-DF2": 0.54, "PBE0-D3(BJ)": 0.44, "r²SCAN": 0.51}, "the_step_across_that_top_in_r²SCAN+rVV10": {"gas's_move_Å": 6.3, "film's_largest_move_Å": 0.2, "smallest_ring_found_that_the_gas_passes_through": "Y₄O₄", "top_above_the_minima_on_its_two_sides,_at_the_relaxations'_settings_eV": [0.45, 0.44]}}, "cell 5": {"search": "The potential tried 74 windows and relaxed 85 hops among 45 sites, in 35,620 force calls. The path repeats after 11.6 Å. DFT was run at 5 of its 9 tops, and at 7 of rival paths.", "highest_top": {"energy_above_the_free_gas_eV": {"r²SCAN+rVV10": 1.43, "rev-vdW-DF2": 1.49, "PBE0-D3(BJ)": 1.39, "r²SCAN": 1.48}, "r²SCAN+rVV10": {"it_is": "a converged saddle", "zero-point_energy_above_the_free_gas's_eV": 0.09, "gas's_wavenumbers_per_cm": [650, 790], "nearest_contacts_Å": "He···O 2.08, He···O 2.11, He···Y 2.12, He···Y 2.17, He···O 2.19, He···O 2.82", "gas's_Bader_charge": -0.05, "from_its_centre_to_the_untouched_film's_nearest_atom_Å": 1.68, "film's_largest_move_Å": "O 0.90", "film's_strain_energy_eV": 0.31, "film's_bonds_changed": {"broken": {"Y–O": 1}, "made": {"Y–O": 1}}, "film's_atoms_within_4_Å_of_that_centre": "O -0.96 -1.77 0.53; O 2.04 -0.42 0.31; Y 1.31 1.67 0.00; Y -2.14 -0.12 -0.35; O -0.92 1.78 -0.89; O 0.19 2.14 1.83; Y 1.20 -2.05 1.67; O -1.38 -0.93 -2.40; Y -0.41 -2.77 -1.35; O -3.04 1.18 1.22; Y -1.67 2.99 0.87; O 1.91 2.58 -1.84; O 1.32 -2.38 -2.54; Y 3.35 -1.64 -1.02; O -0.39 -2.21 3.30; O 2.51 -0.96 2.95"}}, "barrier_to_diffusion_eV": {"r²SCAN+rVV10": 1.28, "rev-vdW-DF2": 1.31, "PBE0-D3(BJ)": 1.25, "r²SCAN": 1.27}, "the_step_across_that_top_in_r²SCAN+rVV10": {"gas's_move_Å": 5.1, "film's_largest_move_Å": 0.8, "smallest_ring_found_that_the_gas_passes_through": "Y₃O₃", "top_above_the_minima_on_its_two_sides,_at_the_relaxations'_settings_eV": [1.29, 1.05]}}}, "notes_on_the_results": {"doubts": ["At cell 2's highest top, the film has settled 0.03 eV below its first form, even with the gas taken out, so that energy counts from the settled film.", "At cell 2's lowest site, the film has settled 0.03 eV below its first form, even with the gas taken out, so that energy counts from the settled film."]}, "run_times": ["r²SCAN+rVV10 relaxation and vibrations of the free gas, in VASP (1 atoms): 45 s on 16 vCPUs (AMD EPYC).", "single points in r²SCAN+rVV10, then rev-vdW-DF2, then r²SCAN, then PBE0-D3(BJ), in VASP, 18 runs (1 to 106 atoms): 185 to 5,882 s each on 16 vCPUs (AMD EPYC, Intel Xeon).", "r²SCAN+rVV10 relaxation of the film alone, in VASP, 9 runs (105 atoms): 367 to 1,893 s each on 16 vCPUs (AMD EPYC, Intel Xeon).", "the search for sites and paths with the learned potential PET-MAD-S 1.6, 5 runs (106 atoms): 1,366 to 4,234 s each on 16 vCPUs (AMD EPYC, Intel Xeon).", "r²SCAN+rVV10 relaxation of the gas at a site, in VASP, 20 runs (106 atoms): 268 to 638 s each on 16 vCPUs (AMD EPYC, Intel Xeon).", "r²SCAN+rVV10 search for the saddle at a top, in VASP, 44 runs (106 atoms): 482 to 2,686 s each on 16 vCPUs (AMD EPYC, Intel Xeon).", "r²SCAN+rVV10 relaxations from both sides of the highest top, in VASP, 5 runs (106 atoms): 1,697 to 3,750 s each on 16 vCPUs (AMD EPYC, Intel Xeon).", "single points in r²SCAN+rVV10, in VASP, 10 runs (105 atoms): 359 to 718 s each on 16 vCPUs (AMD EPYC, Intel Xeon).", "r²SCAN+rVV10 vibrations of the gas in the held film, in VASP, 10 runs (106 atoms): 469 to 826 s each on 16 vCPUs (AMD EPYC, Intel Xeon)."]}